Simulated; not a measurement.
{"formula": "Y2Ga2Sn", "space_group": "Cmmm", "property": "orbital make-up of the electronic states", "method": {"name": "r²SCAN, with Löwdin's projections of the states", "program": "our DFT code", "known_error": "In our tests on 61 crystals, our DFT code and VASP agreed within 0.05 eV on a centre and 1 point on a share nine times in ten, but another choice of orbitals often changes a share by 10 to 60% of itself, and typically moves a centre by 0.1 eV, or by 0.3 for an early metal's d and 0.7 for a metal's p."}, "notes": ["Our DFT code projects the states on free atoms' orbitals, made orthogonal by Löwdin's method, and our own script averages over energy, so counts and shares are approximate.", "A shell's centre is the mean energy of the middle 80% of its filled states, over all its element's atoms, and its marks are the means around their 10% and 90% points. Its count includes its share of the bonds, so a formally empty shell has one too.", "Energies are from the Fermi level, and states are counted down to −17 eV. A shell may have gaps between its marks, so its centre is a mean and needn't be a level. Weight in a distant band can pull a mark far out, and the centre too.", "Densities of states are of both spins, and are converged to about 5%, except beside narrow peaks and in dips. Those at the Fermi level are averaged over about 0.1 eV, so beside a steep edge they take in its tail.", "The rest of the states lies in shells that aren't named, such as most elements' outer s, or in no orbital, as between the atoms. Most metals' empty p shells aren't projected on, so their neighbours' counts and shares take in part of that weight.", "The d shell of Y is wide enough to take in part of the neighbours' states, so its weight in the filled states and at the Fermi level can be too high.", "These states are calculated without spin–orbit coupling, which would split Sn 5p."], "caution": "The crystal's structure or ground state is in some doubt; see the notes after the results.", "values": {"filled_shells": {"Y 4d": {"electrons_per_atom": 2.1, "centre_eV": -2.11, "lower_mark_eV": -6.9, "upper_mark_eV": -0.4}, "Ga 4s": {"electrons_per_atom": 1.0, "centre_eV": -7.2, "lower_mark_eV": -9.5, "upper_mark_eV": -3.0}, "Ga 4p": {"electrons_per_atom": 2.4, "centre_eV": -3.03, "lower_mark_eV": -7.6, "upper_mark_eV": -0.9}, "Sn 5s": {"electrons_per_atom": 1.3, "centre_eV": -7.61, "lower_mark_eV": -9.3, "upper_mark_eV": -3.4}, "Sn 5p": {"electrons_per_atom": 2.9, "centre_eV": -2.53, "lower_mark_eV": -5.6, "upper_mark_eV": -0.7}}, "states_at_the_fermi_level_per_eV_per_atom": 0.47, "mean_states_per_eV_per_atom_in_ranges_from_the_fermi_level": {"−1.5 to 0 eV": 0.57, "−0.3 to 0 eV": 0.37, "0 to 0.3 eV": 0.52, "0 to 1.5 eV": 0.51}, "shares_at_the_fermi_level_percent": {"Y 4d": 55, "Ga 4p": 16, "Sn 5p": 14, "Sn 5s": 6, "Ga 4s": 5, "the rest": 5}, "states_at_the_fermi_level_per_eV_per_atom_of_its_element": {"Y 4d": 0.64, "Ga 4s": 0.055, "Ga 4p": 0.19, "Sn 5s": 0.13, "Sn 5p": 0.34}}, "structure": {"cell": {"a": 4.064, "b": 13.696, "c": 4.174}, "sites": [["Y", "4i", 0, 0.1306, 0], ["Ga", "4j", 0, 0.2992, 0.5], ["Sn", "2c", 0.5, 0, 0.5]], "relaxed_in": "r²SCAN", "starting_structure": "a calculated one from the Alexandria database"}, "ground_state": {"method": "r²SCAN", "program": "our DFT code", "energy_above_hull_meV_per_atom": 79, "magnetic_order": "none"}, "notes_on_the_results": {"notes": ["Within 1.5 eV of the Fermi level the density of states, per eV and atom and averaged over about 0.1 eV, is highest (0.89) at −1.15 eV. Within 1.5 eV of the Fermi level it is lowest (0.36) at −0.25 eV.", "The remaining notes are on the crystal's structure and ground state.", "Another structure of this formula, one from OQMD in space group P4/mbm, lies 29 meV per atom below the crystal."]}, "run_times": {"this_property": ["Our DFT code, r²SCAN single point with density of states (5 atoms, 9×9×9 k-mesh, 4,624-point k-mesh for the density of states): 47 s on 16 vCPUs (Intel Xeon)."]}}